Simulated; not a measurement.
{"formula": "EuInI3", "space_group": "Cmcm", "property": "band gap", "method": {"name": "HSE06, without phonons or spin–orbit coupling, but for the values that name the coupling", "program": "our DFT code", "known_error": "In our tests on three rock-salt chalcogenides of divalent europium, HSE06's gap was 1 to 1.5 eV narrower than the measured one, and we have no test on its other compounds."}, "notes": ["With divalent europium this gap depends on the code: VASP's is usually about 0.3 eV narrower than our DFT code's.", "That is with the moments along c, and is only an estimate, since a magnet's band edges may be other states in the two methods.", "Coordinates of k are in the reciprocal axes of the conventional cell.", "The remaining notes are on the crystal's structure and ground state.", "r²SCAN can make the volume of a compound of divalent Eu 5% too small.", "r²SCAN puts europium's filled 4f states too high, so the real gap may be much wider than r²SCAN's.", "r²SCAN+rVV10 can choose the wrong magnetic order, or give one to a crystal that really has none."], "caution": "The crystal's structure or ground state is in some doubt; see the notes after the results.", "values": {"band_gap_eV": 2.82, "gap_type": "direct", "valence_top_at": "zone-boundary point k = (0, 1, 0)", "conduction_bottom_at": "zone-boundary point k = (0, 1, 0)", "least_direct_gap_eV": 2.82, "band_gap_with_spin_orbit_eV": 2.52}, "structure": {"cell": {"a": 4.648, "b": 14.97, "c": 11.763}, "sites": [["Eu", "4a", 0, 0, 0], ["In", "4c", 0, 0.2514, 0.25], ["I", "4c", 0, 0.9163, 0.25], ["I", "8f", 0, 0.3576, 0.5591]], "relaxed_in": "r²SCAN+rVV10", "starting_structure": "a calculated one, made by putting other elements into a structure from the Materials Project or the Crystallography Open Database and relaxing it with the learned potential PET-OMat"}, "ground_state": {"method": "r²SCAN+rVV10", "program": "our DFT code", "energy_above_hull_meV_per_atom": 20, "band_gap_eV": 0.89, "band_gap_with_spin_orbit_eV": 0.59, "magnetic_order": "ferromagnetic", "kind_of_order_is_decided_in_this_method": false}, "notes_on_the_results": {"notes": ["Both edges belong to the majority spin.", "The gap with spin–orbit coupling is HSE06's, less the 0.30 eV that the coupling takes from the gap in r²SCAN+rVV10 on this structure.", "The remaining notes are on the crystal's structure and ground state.", "The magnetic order is undecided, since the lowest states are too close to rank with confidence.", "The gap depends on the order: in r²SCAN+rVV10 and on the same k-points, another state, with opposed spins and no net moment, has a gap that is 0.10 eV wider."]}, "run_times": {"this_property": ["Our DFT code, HSE06 single point with band energies (10 atoms, 24 k-points, bands at 3 k-points, spin-polarised): 30 s on 16 vCPUs (AMD EPYC)."]}}